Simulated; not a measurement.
{"formula": "TiVCu4Zn2", "space_group": "P4/mmm", "property": "magnetic ordering temperature, exchange couplings and magnons", "method": {"name": "r²SCAN linear response, with a classical Monte Carlo", "program": "The DFT code and UppASD 6.0.2"}, "notes": ["The spins are turned slightly, with all the electrons free to relax, and the energy is mapped on E = −Σ J e·e over pairs of unit vectors, so a positive J favours parallel spins.", "The model leaves out anisotropy, which can hold a collinear order against a small gain.", "The Curie–Weiss temperature is much rougher than an ordering temperature, and can have the wrong sign where couplings compete.", "A coupling's neighbours are the number of such pairs that an atom of its first site has, on average.", "The remaining notes are on the crystal's structure and ground state.", "r²SCAN can give a metal moments that are too large, or that the real one lacks, and can choose the wrong order."], "caution": "Some of these results are doubtful; see the notes after them.", "values": {"neel_temperature_K": null, "mean_field_temperature_K": null, "curie_weiss_temperature_K": -350, "model_keeps_the_order": false, "magnon_bandwidth_meV": null, "mean_spins_by_hirshfeld_partitioning_μB": {"V": 1.71}, "chief_couplings": [{"pair": "V–V", "distance_Å": 4.18, "neighbours": 2, "spins": "parallel", "J_meV": -36.1}, {"pair": "V–V", "distance_Å": 4.18, "neighbours": 2, "spins": "opposed", "J_meV": -16.2}, {"pair": "V–V", "distance_Å": 5.89, "neighbours": 2, "spins": "opposed", "J_meV": -7.0}, {"pair": "V–V", "distance_Å": 5.91, "neighbours": 4, "spins": "opposed", "J_meV": -9.3}, {"pair": "V–V", "distance_Å": 7.22, "neighbours": 4, "spins": "parallel", "J_meV": 3.4}, {"pair": "V–V", "distance_Å": 7.22, "neighbours": 4, "spins": "opposed", "J_meV": 1.6}, {"pair": "V–V", "distance_Å": 8.35, "neighbours": 8, "spins": "parallel", "J_meV": 3.0}, {"pair": "V–V", "distance_Å": 8.35, "neighbours": 4, "spins": "parallel", "J_meV": 0.4}]}, "structure": {"cell": {"a": 4.179, "c": 5.89}, "sites": [["Ti", "1a", 0, 0, 0], ["V", "1d", 0.5, 0.5, 0.5], ["Cu", "4i", 0, 0.5, 0.253], ["Zn", "1b", 0, 0, 0.5], ["Zn", "1c", 0.5, 0.5, 0]], "relaxed_in": "r²SCAN", "starting_structure": "a calculated one from the Open Quantum Materials Database"}, "ground_state": {"method": "r²SCAN", "program": "dft", "energy_above_hull_meV_per_atom": 54, "magnetic_order": "antiferromagnetic"}, "notes_on_the_results": {"notes": ["In this calculation it is a metal. The spins of V are given the atoms' own moments, by Hirshfeld's partitioning, since the DFT code's figure for the moment that turns with each is much smaller, or of the other sign. The magnons depend on that choice, and are rough.", "All of one atom's couplings add up to: V +38.5 meV. In such a sum each counts as positive where it favours this order. The model fades them out between 12 and 24 Å, and each sum is of the faded ones, though the chief couplings are given whole. Pairs that the crystal's symmetry relates have different couplings in this order, which no Heisenberg model on a rigid lattice would give. The couplings are therefore averaged, and then add up to: V +66.4 meV. In the model, parallel spins lie 78 meV per spin above this order, with the structure held.", "Cooled in UppASD, the model ends in a spiral or canted state, 5.8 meV per spin below this order. That gain is 14.9% of the cooled state's energy. In that state the V–V pairs at 4.18 Å that are parallel in this order have a mean cosine of −1.00, and the V–V pairs at 5.91 Å that are opposed in this order have a mean cosine of +1.00. That is for the averaged couplings. With those that were calculated, a small turn lowers this order's energy markedly, so a canted state or another order may lie lower.", "In a classical Monte Carlo (UppASD) the cooled state orders at 132 K, against 301 K in mean field. Since that state isn't the collinear order that was calculated, neither of its temperatures is given as a value. Couplings from small turns may not hold so far from the calculated order, so they suggest only that turning some spins would lower it.", "The response is on a k-mesh of 432 points, with a smearing of 0.1 eV.", "A metal's distant couplings converge slowly. In our test on 142 metals of up to 16 atoms, by the force theorem, a k-mesh 1.5 times as fine, with the couplings faded out by 36 Å, changed the mean-field temperature by a median 1%. It changed those stiffnesses and magnon speeds that we would give as values by a median 3%, and one in ten by over 14%, and it reversed the order's stability against small turns in 9 of the metals."]}, "run_times": {"this_property": ["r²SCAN single point (16 atoms, 80 k-points, spin-polarised, light settings): 29 s on 4 vCPUs (Intel Xeon).", "r²SCAN single point with exchange couplings (16 atoms, 432 k-points, spin-polarised): 6.6 min on 16 vCPUs (Intel Xeon).", "UppASD, classical Heisenberg Monte Carlo temperature scan with the model's ground state (2 spins and 556 couplings per cell, supercells of some thousands of spins): 8.4 min on 2 vCPUs (AMD EPYC).", "Together these used 2.1 vCPU-hours."]}}